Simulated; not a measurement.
{"formula": "CaPd2Bi", "space_group": "Fm-3m", "property": "optical response and colour of a metal", "method": {"name": "r²SCAN", "program": "dft", "known_error": "In our tests on 21 metals, its reflectance near 633 nm missed the measured one by 4 percentage points in the median, but by 19 to 28 in copper, TiN and AuAl₂, and in an earlier test by 38 in VN."}, "notes": ["The spectrum is that of independent particles, without local fields or spin–orbit coupling. The free electrons' damping isn't calculated, but taken as 0.1 eV. The transitions between bands are smeared by 0.1 eV, and their lifetimes, which would smooth peaks and dips, are left out.", "A reflectance is a flat surface's at normal incidence, and the colour is that of its mirror reflection in daylight. They and ε are means over polarisations. The film is free-standing and has that mean ε, and the sunlight is AM1.5G. The sphere is far smaller than the wavelength, and a value for a range is a mean over photon energy.", "The lowest plasmon is taken as the first energy at which ε₁ rises through zero with an ε₂ under 2, or under 5 if that zero is sharp. The strongest peak of energy loss can lie far higher. Over 8 eV ε₁ often grazes zero, so the plasmon can be many eV wide, and another zero could have counted. Its energy hasn't been tested against measurement."], "values": {"unscreened_plasma_energy_of_free_electrons_eV": 5.13, "lowest_plasmon_eV": 12.13, "interband_onset_eV": null, "reflectance_percent": {"450 nm": 52, "550 nm": 61, "633 nm": 51, "650 nm": 47}, "permittivity_at_633_nm": {"ε1": 15, "ε2": 22}, "interband_ε2": {"0.5 eV": 28, "0.75 eV": 13, "1 eV": 11, "1.25 eV": 7.7, "1.5 eV": 8.3, "2 eV": 26, "3 eV": 8.4, "5 eV": 7.8}, "colour_CIELAB": {"L*": 81, "a*": -4, "b*": 5, "C*": 7}, "sunlight_absorbed_by_an_opaque_piece_percent": 45, "daylight_through_a_10_nm_film_percent": 21, "absorption_of_a_small_sphere_in_water_um2_per_um3": {"400 to 700 nm": 19, "700 to 1350 nm": 9.9}, "mean_interband_ε2_from_800_to_2500_nm": 12}, "structure": {"cell": {"a": 6.879}, "sites": [["Ca", "4a", 0, 0, 0], ["Pd", "8c", 0.25, 0.25, 0.25], ["Bi", "4b", 0.5, 0.5, 0.5]], "relaxed_in": "r²SCAN", "starting_structure": "a calculated one from the Open Quantum Materials Database"}, "ground_state": {"method": "r²SCAN", "program": "dft", "energy_above_hull_meV_per_atom": 43, "magnetic_order": "none"}, "notes_on_the_results": {"notes": ["The mean ε₁ first rises through zero at 1.39 eV, but with an ε₂ of 8.7 that is too damped to count as a plasmon. The lowest zero that is sharp, or has little loss, is the plasmon at 12.13 eV.", "Up to 8 eV, the mean ε₂ of the transitions between bands has local peaks of 30 at 2.1 eV and 8.4 at 4.8 eV. It is already over 1 at 0.3 eV, the lowest energy that is looked at, so no onset is given. A clear window, in which it stays under 1 just above the plasmon, is looked for only where the plasmon lies under 5 eV.", "Between 0.5 and 5 eV, a small sphere of it in water absorbs with its most prominent peak at 3.28 eV, where its cross-section for each volume is 56 μm² per μm³ and ε is −1.5 + 5.5i. The sphere's plasmon needs ε₁ near −3.5 and a small ε₂.", "The remaining notes are on the crystal's structure and ground state.", "Another structure of this formula, one from Alexandria in space group Pmmn, lies 22 meV per atom below the crystal."]}, "run_times": {"this_property": ["r²SCAN single point with independent-particle optics (4 atoms, 9×9×9 k-mesh, 70 bands, k·p interpolation between the k-points): 31 s on 4 vCPUs (AMD EPYC)."]}}